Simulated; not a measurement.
{"formula": "Sn2MoF8", "space_group": "P-1", "property": "Bader charges", "method": {"name": "r²SCAN+U+rVV10 (U = 2.7 eV on Mo), with Bader's analysis of the density", "program": "our DFT code", "known_error": "In our tests on over 100 crystals, our DFT code's and VASP's mean charges of an element differed by 0.01 e in the median, and by about 0.3 e at most, in perchlorates, where our DFT code's match a calculation with all the electrons."}, "notes": ["Sites are numbered by element in the order of the structure's list, and are given only where an element's atoms differ by 0.05 e or more.", "A Bader charge is not an oxidation state: in a salt it's usually smaller, and in an alloy it also counts how the atoms share the space.", "Our own script averages the atoms' charges, and gives any maximum of the density on a bond between two like atoms of a non-metal or metalloid to those atoms.", "The values leave out spin–orbit coupling.", "The remaining notes are on the crystal's structure and ground state.", "r²SCAN+U+rVV10 can choose the wrong magnetic order, or give one to a crystal that really has none.", "With a U, an order of the d orbitals can distort a crystal far more than it really does."], "caution": "The crystal's structure or ground state is in some doubt; see the notes after the results.", "structure": {"cell": {"a": 5.09, "b": 5.304, "c": 6.807, "alpha": 74.56, "beta": 70.3, "gamma": 87.02}, "sites": [["Sn", "2i", 0.3154, 0.3974, 0.3339], ["Mo", "1a", 0, 0, 0], ["F", "2i", 0.1085, 0.7044, 0.5095], ["F", "2i", 0.1707, 0.6501, 0.0801], ["F", "2i", 0.2403, 0.1407, 0.1182], ["F", "2i", 0.2859, 0.0992, 0.7183]], "relaxed_in": "r²SCAN+U+rVV10 (U = 2.7 eV on Mo)", "starting_structure": "a calculated one from the Alexandria database"}, "values": {"mean_charges_e": {"Sn": 1.66, "Mo": 2.64, "F": -0.74}, "charges_of_unlike_sites_e": {"F1": -0.78, "F2": -0.76, "F3": -0.72, "F4": -0.72}, "mean_basin_volumes_Å3": {"Sn": 21.2, "Mo": 10.5, "F": 14.2}}, "ground_state": {"method": "r²SCAN+U+rVV10", "program": "our DFT code", "energy_above_hull_meV_per_atom": 75, "magnetic_order": "ferromagnetic", "kind_of_order_is_decided_in_this_method": false}, "notes_on_the_results": {"notes": ["The remaining notes are on the crystal's structure and ground state.", "The crystal's relaxation began in space group C2/m with 11 atoms in the primitive cell, and didn't keep that symmetry.", "Started from a learned potential's guess instead, DFT relaxes the crystal into another form, with space group P-1 and 14.43 Å³ per atom, which is 14 meV per atom lower, and which the energy above the hull doesn't count.", "The magnetic order is undecided, since the lowest states are too close to rank with confidence.", "The gap depends on the order: in r²SCAN+U+rVV10 and on the same k-points, another state, with opposed spins and no net moment, has a gap that is 0.16 eV wider.", "The gap in r²SCAN+U+rVV10 may be too narrow, but a U on Mo or W can also open a gap in a crystal that is really a metal."]}, "run_times": {"this_property": ["Our DFT code, r²SCAN+U+rVV10 single point with Bader charges (11 atoms, 240 k-points, spin-polarised): 34 s on 16 vCPUs (AMD EPYC)."]}}